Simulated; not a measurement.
{"formula": "MnFe2O4", "space_group": "Fd-3m", "property": "the band gap in the modified Becke–Johnson potential, a semilocal stand-in for a hybrid", "method": {"name": "the mBJ potential, starting from the crystal as relaxed in r²SCAN+U (U = 1.7 eV on Mn and 2.5 eV on Fe)", "program": "VASP 6.6.1", "run_in": "mBJ", "in_general": "Tran and Blaha's potential (2009) is made for gaps. It is self-consistent on the ground state's structure and magnetic order, without spin–orbit coupling. In our tests against measured gaps, it erred by 0.2 eV without bias for 29 common s–p semiconductors, where r²SCAN was 0.55 too low. mBJ averaged 0.7 too low for wide-gap insulators, 0.4 for empty d shells and 1.3 for copper(I). Open d shells can be far off. VASP gives the potential and its levels, and our own scripts find the band edges.", "caveats": ["The authors of mBJ fitted its two parameters to the measured band gaps of 23 solids, and this crystal may have been among them.", "It is calculated as a normal spinel, with all the Mn on the tetrahedral sites. Real samples are partly inverted."]}, "values": {"band_gap_in_mBJ_in_eV": 0.81, "excess_of_the_least_direct_gap_over_the_band_gap_in_mBJ_in_eV": 0}, "structure": {"origin_choice": 2, "cell": {"a": 8.532}, "sites": [["Mn", "8a", 0.125, 0.125, 0.125], ["Fe", "16d", 0.5, 0.5, 0.5], ["O", "32e", 0.2613, 0.2613, 0.2613]], "relaxed_in": "r²SCAN+U (U = 1.7 eV on Mn and 2.5 eV on Fe)", "starting_structure": "a measured one from the Crystallography Open Database"}, "notes_on_the_results": {"notes": ["Band gap in mBJ, by VASP, on the structure and in the magnetic order that r²SCAN+U gave: 0.81 eV, direct, at Γ. Both edges belong to the minority spin.", "The potential's strength c, which follows from the cell's mean of |∇ρ|/ρ, is 1.41. Becke and Johnson's own potential has c = 1.", "Band gap in r²SCAN+U itself, by our DFT code in the ground state: 1.03 eV, direct, at Γ.", "Moments within atomic spheres in mBJ: Mn 4.00 μB (r²SCAN+U has 3.93), Fe 4.02 μB (r²SCAN+U has 3.99), O 0.31 μB (r²SCAN+U has 0.26)."]}, "run_times": {"this_calculation": ["VASP, mBJ ground state and band-edge search, including its r²SCAN start (14 atoms, 4×4×4 k-mesh, spin-polarised): 6.0 min on 16 vCPUs (AMD EPYC)."]}}